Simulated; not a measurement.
{"formula": "Zr3CoNiRhAl3", "space_group": "P-6", "property": "magnetic ground state among collinear orders", "method": {"name": "r²SCAN", "program": "dft", "known_error": "On metals of V to Ni other than oxides and halides in our tests, it told rightly whether a magnet has a net moment or is an antiferromagnet in 82 of 96, made strong magnets' net moments 14% too large on average, and gave moments to 13 of 22 that have no magnetic order. Its competing phases and elements may have used any of our builds. Put on one zero, their energies agreed within 0.13 meV per atom in nine of ten, but about one magnetic run in fifty ended in another state."}, "notes": ["The moments are spins alone, and a site's is that within a sphere whose radius is about 0.4 of its atom's shortest bond.", "The polarisation is averaged over about 0.1 eV.", "Moments that are too large can reverse the polarisation's sign, as they do in iron.", "r²SCAN puts the magnetic metals Cr, Fe and Co too low in energy beside many of their compounds, so one that has been made can seem unstable, most of all where that element is among its competing phases.", "In our tests r²SCAN made most magnetic metals' net moments too large, a few by over half. A weak moment can be several times too large, and even a large one may not be real."], "caution": "Some of these results are doubtful; see the notes after them.", "values": {"magnetic_order": "ferromagnetic", "kind_of_order_is_decided_in_this_method": false, "net_moment_μB_per_formula_unit": 0.63, "magnetisation_T": 0.05, "site_moments_μB": {"Zr": -0.05, "Co": 0.95, "Rh": -0.04}, "spin_polarisation_at_fermi_level_percent": 12, "list_of_orders": [{"order": "parallel spins", "energy_meV_per_magnetic_atom": 0}, {"order": "spins opposed in none of the Co–Co pairs at 3.42 Å and 2/3 at 7.02 Å", "energy_meV_per_magnetic_atom": 2.4}, {"order": "spins opposed in half of the Co–Co pairs at 3.42 Å and 2/3 at 7.02 Å", "energy_meV_per_magnetic_atom": 16.8}, {"order": "spins opposed in half of the Co–Co pairs at 3.42 Å and none at 7.02 Å", "energy_meV_per_magnetic_atom": 17.1}]}, "structure": {"cell": {"a": 7.037, "c": 3.407}, "sites": [["Zr", "3j", 0.3247, 0.0712, 0], ["Co", "1b", 0, 0, 0.5], ["Ni", "1c", "1/3", "2/3", 0], ["Rh", "1f", "2/3", "1/3", 0.5], ["Al", "3k", 0.0864, 0.6669, 0.5]], "relaxed_in": "r²SCAN", "starting_structure": "a calculated one from the Open Quantum Materials Database"}, "ground_state": {"method": "r²SCAN", "program": "dft", "energy_above_hull_meV_per_atom": 2}, "notes_on_the_results": {"notes": ["By their coarse meshes of k-points, the list's energies can be several meV off.", "The magnetic order is undecided, since the lowest states are too close to rank with confidence. One of them has opposed spins and no net moment, and the values are for another.", "This is the lowest state found from seven collinear starts. The list's distances and energies, per Co, are from rougher runs with fewer k-points, on the structure relaxed from parallel spins. With the two compared states relaxed and with the full k-points, the best other state lies 3.7 meV per Co higher. The list leaves out the state without moments, which lies at +50."]}}